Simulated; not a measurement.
{"formula": "PtBr3", "space_group": "R-3", "property": "electric field gradients and quadrupole couplings", "method": {"name": "r²SCAN+rVV10", "program": "dft", "known_error": "In our tests on 74 crystals, 83 quadrupole couplings of various elements lay typically 10% from the measured ones, and within 25% four times in five, though small ones can be far off."}, "notes": ["The gradients are for atoms at rest. Vzz is the tensor's principal value of largest size. A coupling is the size of eQVzz/h, for the isotope's tabulated quadrupole moment Q (Stone, IAEA, INDC(NDS)-0833, 2021). A site's number counts its element's sites in the structure's order.", "Spin–orbit coupling is left out, which can move the gradients at and beside Pt. In our tests it moved some heavy elements' by next to nothing, and Bi's in Bi₂Se₃ by over half.", "The remaining notes are on the crystal's structure and ground state.", "In our tests on compounds of Rh, Ir, Pd, Pt or Au with oxygen or a halogen, the gap in r²SCAN+rVV10 was typically 30 to 50% narrower than HSE06's, which may itself be too wide."], "caution": "Some of these results are doubtful; see the notes after them.", "values": {"sites": {"Pt1": {"Vzz_1e21_V_per_m2": null}, "Pt2": {"Vzz_1e21_V_per_m2": null}, "Br1": {"Vzz_1e21_V_per_m2": -54.9, "asymmetry": 0.15, "Vzz_axis": "at 90° to its shortest bond (to Pt)", "isotope": "79Br", "quadrupole_coupling_size_MHz": 410, "highest_NQR_line_MHz": 206}, "Br2": {"Vzz_1e21_V_per_m2": 75.8, "asymmetry": 0.05, "Vzz_axis": "towards a neighbouring Pt", "isotope": "79Br", "quadrupole_coupling_size_MHz": 566, "highest_NQR_line_MHz": 283}, "Br3": {"Vzz_1e21_V_per_m2": -51.1, "asymmetry": 0.22, "Vzz_axis": "at 90° to its shortest bond (to Pt)", "isotope": "79Br", "quadrupole_coupling_size_MHz": 382, "highest_NQR_line_MHz": 192}, "Br4": {"Vzz_1e21_V_per_m2": 67.2, "asymmetry": 0.07, "Vzz_axis": "towards a neighbouring Pt", "isotope": "79Br", "quadrupole_coupling_size_MHz": 502, "highest_NQR_line_MHz": 251}, "Br5": {"Vzz_1e21_V_per_m2": -57.1, "asymmetry": 0.29, "Vzz_axis": "at 89° to its shortest bond (to Pt)", "isotope": "79Br", "quadrupole_coupling_size_MHz": 426, "highest_NQR_line_MHz": 216}, "Br6": {"Vzz_1e21_V_per_m2": -54.0, "asymmetry": 0.14, "Vzz_axis": "at 90° to its shortest bond (to Pt)", "isotope": "79Br", "quadrupole_coupling_size_MHz": 403, "highest_NQR_line_MHz": 202}}}, "structure": {"cell": {"a": 22.231, "c": 9.041}, "sites": [["Pt", "18f", 0.0082, 0.0949, 0.159], ["Pt", "18f", 0.0273, 0.2988, 0.505], ["Br", "18f", 0.0082, 0.094, 0.6865], ["Br", "18f", 0.0212, 0.2019, 0.3537], ["Br", "18f", 0.0314, 0.3034, 0.0041], ["Br", "18f", 0.0354, 0.4868, 0.3237], ["Br", "18f", 0.052, 0.6011, 0.9943], ["Br", "18f", 0.0778, 0.8984, 0.9993]], "relaxed_in": "r²SCAN+rVV10", "starting_structure": "a measured one from the Crystallography Open Database"}, "ground_state": {"method": "r²SCAN+rVV10", "program": "dft", "energy_above_hull_meV_per_atom": 0, "magnetic_order": "none"}, "notes_on_the_results": {"notes": ["In 10²¹ V/m², Vzz comes out as −1.71 (asymmetry 0.08) at Pt1 and +10.9 (asymmetry 0.06) at Pt2. That isn't given as a value, since it's what is left of large parts that cancel, on which our codes have disagreed.", "By Löwdin's projections, Br2's p orbital along the axis of Vzz holds 1.37 electrons, and the two across it 1.97 each on average; Br4's p orbital along the axis of Vzz holds 1.40 electrons, and the two across it 1.96 each on average; Br5's p orbital along the axis of Vzz holds 1.98 electrons, and the two across it 1.54 each on average. These counts move charge from anions to cations, so they compare only between sites with like neighbours, and to about 0.03 electron. In our tests such counts followed large changes of a gradient, but not always those of about 10%."]}, "run_times": {"this_property": ["r²SCAN+rVV10 single point with electric field gradients (48 atoms, 36 k-points): 53 s on 16 vCPUs (Intel Xeon).", "r²SCAN+rVV10 single point (48 atoms, 36 k-points): 59 s on 16 vCPUs (AMD EPYC).", "Together these used 30 vCPU-minutes."]}}